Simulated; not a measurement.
{"formula": "MgCu5Al2", "space_group": "I4_1/amd", "property": "optical response and colour of a metal", "method": {"name": "r²SCAN", "program": "dft", "known_error": "In our tests on 21 metals, its reflectance near 633 nm missed the measured one by 4 percentage points in the median, but by 19 to 28 in copper, TiN and AuAl₂, and in an earlier test by 38 in VN."}, "notes": ["The spectrum is that of independent particles, without local fields or spin–orbit coupling. The free electrons' damping isn't calculated, but taken as 0.1 eV. The transitions between bands are smeared by 0.1 eV, and their lifetimes, which would smooth peaks and dips, are left out.", "A reflectance is a flat surface's at normal incidence, and the colour is that of its mirror reflection in daylight. They and ε are means over polarisations. The film is free-standing and has that mean ε, and the sunlight is AM1.5G. The sphere is far smaller than the wavelength, and a value for a range is a mean over photon energy. The dip is the lowest clear local minimum from 390 to 750 nm, and its place is only rough.", "r²SCAN puts the filled d bands of Cu too high, so any transitions from them begin too low, in a true metal by some tenths of an eV.", "The lowest plasmon is taken as the first energy at which ε₁ rises through zero with an ε₂ under 2, or under 5 if that zero is sharp. The strongest peak of energy loss can lie far higher. Over 8 eV ε₁ often grazes zero, so the plasmon can be many eV wide, and another zero could have counted. Its energy hasn't been tested against measurement."], "structure": {"origin_choice": 2, "cell": {"a": 5.887, "c": 11.955}, "sites": [["Mg", "4a", 0, 0.75, 0.125], ["Cu", "4b", 0, 0.25, 0.375], ["Cu", "16f", 0.2661, 0, 0], ["Al", "8e", 0, 0.25, 0.1201]], "relaxed_in": "r²SCAN", "starting_structure": "a calculated one from the Open Quantum Materials Database"}, "values": {"unscreened_plasma_energy_of_free_electrons_eV": 7.58, "polarisation_of_plasmon_and_onset": "none, as they are those of the mean ε", "lowest_plasmon_eV": 15.06, "interband_onset_eV": null, "reflectance_percent": {"450 nm": 56, "550 nm": 54, "633 nm": 41, "650 nm": 40}, "permittivity_at_633_nm": {"ε1": 1.5, "ε2": 11}, "dip_in_reflectance": {"wavelength_nm": 650, "reflectance_percent": 40}, "interband_ε2": {"0.5 eV": 32, "0.75 eV": 9.2, "1 eV": 4.4, "1.25 eV": 3.1, "1.5 eV": 3.0, "2 eV": 11, "3 eV": 16, "5 eV": 5.9}, "colour_CIELAB": {"L*": 77, "a*": -7, "b*": -5, "C*": 8}, "sunlight_absorbed_by_an_opaque_piece_percent": 28, "daylight_through_a_10_nm_film_percent": 26, "width_of_hyperbolic_range_eV": 0.0, "absorption_of_a_small_sphere_in_water_um2_per_um3": {"400 to 700 nm": 17, "700 to 1350 nm": 4.7}, "mean_interband_ε2_from_800_to_2500_nm": 7.5}, "ground_state": {"method": "r²SCAN", "program": "dft", "energy_above_hull_meV_per_atom": 59, "magnetic_order": "none"}, "notes_on_the_results": {"notes": ["The mean ε₁ first rises through zero at 1.91 eV, but with an ε₂ of 8.8 that is too damped to count as a plasmon. The lowest zero that is sharp, or has little loss, is the plasmon at 15.06 eV.", "Up to 8 eV, the mean ε₂ of the transitions between bands has a local peak of 19 at 2.3 eV. It is already over 1 at 0.3 eV, the lowest energy that is looked at, so no onset is given. A clear window, in which it stays under 1 just above the plasmon, is looked for only where the plasmon lies under 5 eV.", "Between 0.5 and 5 eV, a small sphere of it in water absorbs with its most prominent peak at 1.80 eV, where its cross-section for each volume is 30 μm² per μm³ and ε is −4.0 + 6.3i for the polarisation that absorbs most. By 5 eV that cross-section has risen further, to 90. The sphere's plasmon needs ε₁ near −3.5 and a small ε₂.", "From 2.18 eV to 2.26 eV, ε₁ is negative for one polarisation and positive for another. But to count as hyperbolic it has to be larger in size than ε₂ in both, and no such range is 0.05 eV wide. Within that stretch it comes nearest at 2.21 eV, where ε is 1.1 + 18i across c and −1.2 + 20i along c."]}, "run_times": {"this_property": ["r²SCAN single point with independent-particle optics (16 atoms, 288 k-points, 144-point k-mesh for the optics, 179 bands, k·p interpolation between the k-points): 9.6 min on 4 vCPUs (Intel Xeon)."]}}